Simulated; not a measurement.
{"formula": "Ca9O2F14", "space_group": "P-3", "property": "relaxed structure and formation energy", "method": {"name": "r²SCAN", "program": "dft", "known_error": "On oxides and halides in our tests, it missed measured formation enthalpies by 0.07 eV per atom and volumes by 1% on average. Its competing phases and elements may have used any of our builds. Put on one zero, their energies agreed within 0.13 meV per atom in nine of ten, but about one magnetic run in fifty ended in another state."}, "notes": ["A learned potential took the relaxation's first steps, and DFT finished it. No distortion of lower symmetry was looked for, except any that an order of spins or orbitals brings, so the crystal may be unstable against one.", "The hull is built from a list of measured and predicted phases of these elements, in the same method. Most of those were relaxed by a learned potential and then loosely by DFT, which in a few left the potential's cell as it was.", "A label such as Ca1 counts that element's sites, in the structure's order.", "The formation energy is relative to fcc Ca, O₂ molecules and F₂ molecules.", "Our list of phases has no other structure of this formula, so none was compared.", "The gap of a halide in r²SCAN is typically 25 to 35% too narrow, by our tests."], "structure": {"cell": {"a": 6.71, "c": 9.316}, "sites": [["Ca", "1a", 0, 0, 0], ["Ca", "2d", "1/3", "2/3", 0.0259], ["Ca", "6g", 0.0464, 0.3489, 0.3385], ["O", "2d", "1/3", "2/3", 0.2572], ["F", "2c", 0, 0, 0.2553], ["F", "6g", 0.043, 0.6878, 0.9088], ["F", "6g", 0.0613, 0.3761, 0.5901]], "relaxed_in": "r²SCAN", "before_relaxation": {"source": "a calculated one from the Alexandria database", "space_group": "P-3", "cell": {"a": 6.797, "c": 9.418}, "sites": [["Ca", "1a", 0, 0, 0], ["Ca", "2d", "1/3", "2/3", 0.0259], ["Ca", "6g", 0.0474, 0.3501, 0.3383], ["O", "2d", "1/3", "2/3", 0.257], ["F", "2c", 0, 0, 0.2554], ["F", "6g", 0.0452, 0.6888, 0.9084], ["F", "6g", 0.0621, 0.3764, 0.5905]]}}, "values": {"formation_energy_eV_per_atom": -4.037, "energy_above_hull_meV_per_atom": 44, "cohesive_energy_eV_per_atom": 5.51, "band_gap_eV": 5.08, "gap_is_direct": true, "least_direct_gap_eV": 5.08, "density_g_per_cm3": 3.01, "volume_Å3_per_atom": 14.53, "magnetic_order": "none", "dimensions_of_bonding": 3, "is_polar": false, "nearest_neighbours_Å": {"Ca–O": 2.15, "Ca–F": 2.3}, "neighbours": {"Ca1": "8 F (2 at 2.38 and 6 at 2.41 Å) [CaF₈ cube]", "Ca2 and Ca3": "1 O at 2.15 to 2.17 Å and 6 F at 2.30 to 2.53 Å", "O": "4 Ca (1 at 2.15 and 3 at 2.17 Å)", "F1 and F3": "4 Ca at 2.32 to 2.43 Å", "F2": "4 Ca at 2.30 to 2.53 Å"}, "shortest_distances_of_other_pairs_Å": {"Ca–Ca": 3.53}, "lowest_mixture_of_other_formulas": [{"formula": "CaF2", "space_group": "Fm-3m", "share_of_atoms": 0.84, "formation_energy_eV_per_atom": -4.245, "structure_is_from": "the Materials Project"}, {"formula": "CaO", "space_group": "Fm-3m", "share_of_atoms": 0.16, "formation_energy_eV_per_atom": -3.219, "structure_is_from": "the Materials Project"}], "energy_above_that_mixture_meV_per_atom": 44}, "notes_on_the_results": {"notes": ["Through its 8 F, Ca1 shares edges with 12 Ca. Through their 1 O and 6 F, Ca2 and Ca3 each share edges with 9 Ca, and corners with 3 Ca.", "No moments survive from a start with parallel spins.", "The band gap is direct, at Γ."]}, "run_times": {"relaxation_and_ground_state": ["The learned potential PET-MAD, first guess at the structure, which DFT may not use (25 atoms): 10 s on 4 vCPUs (Intel Xeon).", "r²SCAN single point (25 atoms, 24 k-points, spin-polarised): 21 s on 4 vCPUs (AMD EPYC).", "r²SCAN single point (25 atoms, 150 k-points): 12 s on 16 vCPUs (AMD EPYC).", "r²SCAN relaxation (25 atoms, 24 k-points, 6 steps): 8 s on 16 vCPUs (AMD EPYC).", "r²SCAN single point with band energies (25 atoms, 24 k-points, bands at 30 k-points): 13 s on 16 vCPUs (AMD EPYC).", "r²SCAN single point with band energies (25 atoms, 24 k-points, bands at 3 k-points): 13 s on 4 vCPUs (AMD EPYC).", "Together these used 12 vCPU-minutes."]}}